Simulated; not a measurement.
{"material": "A free film of antipolar orthorhombic (Pbca) HfO2 with (011) faces, 8 layers of cations thick, at its crystal's own lattice, bare", "series": ["A free film of HfO2, about 1.5 nm thick, at its crystal's own lattice, bare. What changes is the phase and its face.", "A free film of HfO2 with faces that come from the fluorite cube's {110}, 8 layers of cations thick, at its crystal's own lattice, bare. What changes is the phase and its face.", "A free film of a compound in the phase antipolar orthorhombic (Pbca) with (011) faces, 8 layers of cations thick, at its crystal's own lattice, bare. What changes is the compound.", "A free film of antipolar orthorhombic (Pbca) HfO2 with (011) faces, at its crystal's own lattice, bare. What changes is the thickness.", "A free film of antipolar orthorhombic (Pbca) HfO2 with (011) faces, 8 layers of cations thick, at its crystal's own lattice, with both faces ended alike. What changes is the ending."], "method": "Plane-wave PAW DFT in VASP 6.6.1, with static nuclei and a 600 eV cutoff, on a neutral periodic film of Hf32O64 with 14 Å of vacuum and a dipole correction. It was cut from the crystal's r²SCAN+rVV10 structure (indexed on a cell of 9.976, 5.215 and 5.042 Å at 90.0°, 90.0° and 90.0°), with a face of 7.254 × 9.976 Å at 90.0°. Energies are on a 1×1 k-mesh that is shifted off Γ. Levels are on a 2×2 one with Γ, which can miss a band's edge, and so are HSE06's energies, as differences from r²SCAN+rVV10's. One-shot HSE06 is HSE06's energy and levels on r²SCAN+rVV10's orbitals, without self-consistency. There is no vibrational energy, substrate or electrode. The learned potential PET-MAD, with an electrostatic term of ours, relaxed 878 arrangements of a face on 3 cuts of the crystal, with the inside held, and then 57 whole films. It also relaxed 14 starts made from the forms that like films take at another thickness or strain, in a smaller cell or in a like compound. With steps from PET-MAD, r²SCAN+rVV10 relaxed 7 structures, and this is the lowest that keeps the phase. The others ended +1.12, +1.64, +1.72, +1.85, +1.91 and +2.18 eV from it. No larger cell was searched, and no other phase unless this film or a like one fell into it. Every atom was free, with no symmetry. The other functionals' values are single points on that structure and on its crystal's. By our own marks, a film keeps its phase if at most a twentieth of its middle layers' bonds break, as few are new, and as vectors they lie within 0.35 Å of the crystal's on average. A bond that moves by over 1.2 Å counts as broken.", "known_errors": ["r²SCAN+rVV10's bare surface energies, as means over Wulff shapes, against 17 measured on oxides, nearly all by calorimetry on powders: 28% off on average (our mark is 25%), and 7 are too large in size; the changes between them are 79% off (mark 50%), and 37 of 49 go the right way. This missed our marks. The measurements disagree too: monoclinic ZrO2 has 3.45 J/m² by its heat of solution (Radha et al., 2009), and 1.93 by that of adsorbing water (Drazin and Castro, 2015).", "r²SCAN+rVV10's shifts of the outer atoms, against 18 from diffraction on TiO2, Al2O3, MgO and ZnO: 64% off on average (our mark is 40%), and 12 are too large in size; 16 of 18 have the right sign. This missed our marks.", "The crystals' ionisation energies in HSE06, one-shot or self-consistent, against 9 from photoemission on oxides and GaN: 7% off on average (our mark is 10%), and 3 are too large in size; the changes between them are 71% off (mark 50%), and 24 of 27 go the right way. This missed our marks.", "A search with twice the effort, from another seed, found a lower form, by over 0.02 J/m², in 0 of 40 bare films that keep their phase. The largest gain was 0.00 J/m², or 0% of their mean surface energy.", "The records give the forms so found, but a film with no such start may have missed as much.", "In PBEsol, Quantum ESPRESSO's energies for each area differ from VASP's by 1.1% on average, in 82 of our bare films.", "On average over the 348 of our bare HfO2 films that had both, one-shot HSE06 differs from self-consistent HSE06 by 0.3% in the energy for each area, +0.05 eV (+0.6%) in the ionisation energy and +0.13 eV (+2.5%) in the gap.", "Another code, our DFT code, with its own PAW files, puts the polar, antipolar and tetragonal crystals' r²SCAN+rVV10 energies over the monoclinic's within 2.1 meV per cation of VASP's, and within 3.5%."], "doubts": ["It was cut through a plane of cations, which left at least one face grooved or stepped, with its outer plane only partly filled. Its layers here are equal groups of cations in order of their heights as cut, and one may span two planes."], "thickness_at_the_crystal's_density_nm": 1.45, "r²SCAN+rVV10_phase": "Of the 154 bonds that its middle has as cut, it has broken 0, and it has made 0 new. As vectors they lie 0.08 Å from the crystal's. The coordination there is 6.8. So it keeps its phase.", "energies": {"about": "The film's energy over that of its crystal, for the area of its two faces, so it's their mean.", "surface_energy_J_per_m2": {"r²SCAN+rVV10": 2.003, "r²SCAN": 1.715, "PBEsol": 1.601, "LDA": 1.862, "one-shot HSE06": 1.542, "spread_as_percent_of_the_main_value": 23}, "the_compound's_usual_phase": "monoclinic (P2₁/c)", "the_film's_energy_over_that_phase's_crystal_meV_per_cation": {"r²SCAN+rVV10": 589.5, "r²SCAN": 528.3, "PBEsol": 494.3, "LDA": 554.6, "one-shot HSE06": 492.2}, "its_own_crystal's_part_of_that_meV_per_cation": {"r²SCAN+rVV10": 24.0, "r²SCAN": 44.1, "PBEsol": 42.3, "LDA": 28.9, "one-shot HSE06": 56.9}}, "r²SCAN+rVV10_stress": {"about": "The film's stress beyond its crystal's, as the mean of its two faces. It's positive where a face would shrink, and x is along the cell's first axis.", "surface_stress_N_per_m": {"xx": 3.21, "yy": 0.26, "xy": 0.04}}, "levels_eV": {"the_top's_vacuum_over_the_bottom's": {"r²SCAN+rVV10": 0.0, "r²SCAN": 0.0, "PBEsol": 0.0, "LDA": 0.0}, "about_the_edges": "Against the vacuum beside each face. The film's own edges are its last filled and first empty levels, wherever in the film they lie. The crystal's edges are those of the bulk, placed by the mean potential at the middle layers' cations, so they leave out surface states and confinement.", "the_film's_own_edges": {"r²SCAN+rVV10": {"top": {"ionisation_energy": 6.75, "electron_affinity": 2.57}, "bottom": {"ionisation_energy": 6.75, "electron_affinity": 2.56}, "gap": 4.18}, "one-shot HSE06": {"top": {"ionisation_energy": 7.51, "electron_affinity": 2.1}, "bottom": {"ionisation_energy": 7.51, "electron_affinity": 2.1}, "gap": 5.41}}, "the_crystal's_edges": {"r²SCAN+rVV10": {"top": {"ionisation_energy": 7.27, "electron_affinity": 2.45}, "bottom": {"ionisation_energy": 7.26, "electron_affinity": 2.45}, "gap": 4.82}, "one-shot HSE06": {"top": {"ionisation_energy": 8.02, "electron_affinity": 1.96}, "bottom": {"ionisation_energy": 8.02, "electron_affinity": 1.96}, "gap": 6.06}}}, "r²SCAN+rVV10_structure": {"about": "Coordinations are Hoppe's effective ones, with their weighted bond lengths. An anion's charge is Bader's, with its hydrogens'. A face's anions are those down to 1.2 Å under its outer layer of cations.", "space_group_within_0.05_A": "P1", "its_cut_leaves_two_like_faces": true, "the_crystal": {"coordination": 6.9, "bond_A": 2.132, "bader_charge_e": 2.66, "anions": ["8 O on 3 cations at 2.10 Å, -1.33 e", "8 O on 4 cations at 2.17 Å, -1.34 e"]}, "layers_of_cations_from_the_top": {"coordination": [5.1, 6.3, 6.8, 6.8, 6.8, 6.8, 6.3, 5.1], "bond_A": [2.07, 2.11, 2.129, 2.131, 2.132, 2.129, 2.11, 2.07], "bader_charge_e": [2.6, 2.63, 2.66, 2.66, 2.66, 2.66, 2.63, 2.6]}, "each_face's_anions_and_any_foreign_ones_inside": {"top": ["4 O on 2 cations at 1.99 Å, -1.26 e", "5 O on 3 cations at 2.13 Å, -1.32 e", "2 O on 4 cations at 2.15 Å, -1.33 e"], "bottom": ["4 O on 2 cations at 1.99 Å, -1.26 e", "5 O on 3 cations at 2.13 Å, -1.32 e", "2 O on 4 cations at 2.15 Å, -1.33 e"]}, "cell_A": [[7.254, 0.0, 0.0], [0.0, 9.976, 0.0], [0.0, 0.0, 30.3]], "fractional_positions": {"O": "0.5437 0.3487 0.7684; 0.0333 0.4937 0.7403; 0.9201 0.2150 0.7398; 0.4510 0.5791 0.7338; 0.2856 0.2217 0.7112; 0.7671 0.5221 0.6818; 0.7493 0.0326 0.6804; 0.2488 0.9933 0.6795; 0.6418 0.2939 0.6795; 0.9105 0.7853 0.6780; 0.2695 0.4686 0.6752; 0.2695 0.7185 0.6558; 0.0121 0.2871 0.6486; 0.5065 0.9739 0.6225; 0.0049 0.0247 0.6214; 0.6310 0.7126 0.6202; 0.3881 0.2109 0.6192; 0.9999 0.5229 0.6189; 0.5038 0.4745 0.6160; 0.0075 0.7896 0.5903; 0.7495 0.2092 0.5896; 0.2527 0.5228 0.5609; 0.3723 0.7894 0.5606; 0.7588 0.4769 0.5606; 0.7381 0.9738 0.5598; 0.2423 0.0225 0.5597; 0.1187 0.2875 0.5590; 0.4912 0.2877 0.5297; 0.7467 0.7089 0.5295; 0.9934 0.9746 0.5026; 0.4935 0.0218 0.5013; 0.8595 0.2068 0.5007; 0.1181 0.7067 0.4996; 0.4847 0.5217 0.4990; 0.9847 0.4744 0.4977; 0.2311 0.2091 0.4708; 0.4868 0.7878 0.4705; 0.8597 0.7876 0.4413; 0.2402 0.4739 0.4405; 0.7358 0.5227 0.4405; 0.2194 0.9770 0.4397; 0.6067 0.2893 0.4396; 0.7251 0.0226 0.4394; 0.2287 0.7091 0.4107; 0.9705 0.2892 0.4097; 0.4746 0.9748 0.3843; 0.9777 0.0230 0.3815; 0.5898 0.7110 0.3811; 0.3471 0.2126 0.3802; 0.9737 0.5245 0.3788; 0.4717 0.4738 0.3777; 0.9660 0.7869 0.3521; 0.7079 0.2198 0.3436; 0.7095 0.9698 0.3251; 0.0699 0.2854 0.3220; 0.7302 0.4942 0.3208; 0.3386 0.7949 0.3208; 0.2290 0.5335 0.3197; 0.2099 0.0216 0.3189; 0.6943 0.7219 0.2893; 0.5164 0.0730 0.2665; 0.0589 0.7186 0.2608; 0.9443 0.9957 0.2601; 0.4378 0.8433 0.2316", "Hf": "0.3029 0.4064 0.7392; 0.7689 0.3738 0.7341; 0.0244 0.1225 0.6867; 0.0289 0.6105 0.6812; 0.4855 0.1179 0.6744; 0.4941 0.6049 0.6705; 0.7797 0.8882 0.6292; 0.7735 0.3819 0.6233; 0.2341 0.8897 0.6186; 0.2356 0.3801 0.6129; 0.5145 0.1110 0.5645; 0.5214 0.6189 0.5626; 0.9749 0.1104 0.5568; 0.9839 0.6185 0.5549; 0.2588 0.8826 0.5048; 0.2554 0.3850 0.5040; 0.7226 0.8849 0.4963; 0.7192 0.3829 0.4955; 0.9940 0.1185 0.4454; 0.0033 0.6103 0.4434; 0.4567 0.1191 0.4378; 0.4636 0.6111 0.4358; 0.7427 0.8802 0.3874; 0.7441 0.3899 0.3816; 0.2044 0.8821 0.3771; 0.1986 0.3883 0.3710; 0.4835 0.1045 0.3299; 0.4933 0.6180 0.3259; 0.9498 0.1109 0.3191; 0.9550 0.6236 0.3135; 0.2142 0.8757 0.2660; 0.6760 0.9054 0.2612"}}, "run_times": ["a crystal's r²SCAN+rVV10 relaxation in VASP, with steps from PET-MAD, 2 runs (12 to 24 atoms): 473 to 482 s each on 16 vCPUs (AMD EPYC).", "a search of the faces with the learned potential PET-MAD, 4 runs (96 atoms): 235 to 827 s each on 16 vCPUs (AMD EPYC, Intel Xeon).", "a film's r²SCAN+rVV10 relaxation in VASP, with steps from PET-MAD, 7 runs (96 atoms): 886 to 1,540 s each on 16 vCPUs (AMD EPYC, Intel Xeon).", "relaxations with the learned potential PET-MAD, 3 runs (96 atoms): 49 to 97 s each on 8 vCPUs (AMD EPYC, Intel Xeon).", "a film's single points in VASP, in r²SCAN+rVV10, r²SCAN, PBEsol and the LDA, with Bader's charges by critic2 (96 atoms): 1,782 s on 16 vCPUs (Intel Xeon).", "a film's one-shot HSE06 single point in VASP, after one in r²SCAN+rVV10 (96 atoms): 3,553 s on 32 vCPUs (AMD EPYC).", "a crystal's single points in VASP, in r²SCAN+rVV10, r²SCAN, PBEsol and the LDA, with Bader's charges by critic2 (24 atoms): 398 s on 8 vCPUs (AMD EPYC).", "a crystal's one-shot HSE06 single point in VASP, after one in r²SCAN+rVV10, 2 runs (24 atoms): 238 to 524 s each on 16 vCPUs (AMD EPYC, Intel Xeon).", "a crystal's single points in VASP, in r²SCAN+rVV10, r²SCAN, PBEsol and the LDA, with Bader's charges by critic2, 2 runs (12 to 24 atoms): 176 to 325 s each on 16 vCPUs (AMD EPYC).", "a crystal's one-shot HSE06 single point in VASP, after one in r²SCAN+rVV10 (12 atoms): 135 s on 8 vCPUs (AMD EPYC)."]}